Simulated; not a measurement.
{"formula": "CaCu3Mn2Ru2O12", "space_group": "C2/m", "property": "relaxed structure and formation energy", "method": {"name": "r²SCAN+U (U = 3 eV on Cu and 1.7 eV on Mn)", "program": "dft", "known_error": "On oxides, oxysalts and halides of mono- and divalent Cu in our tests, each left out of the fit of its elements' energies, it missed measured formation enthalpies by 0.02 eV per atom on average. Its competing phases and elements may have used any of our builds. Put on one zero, their energies agreed within 0.13 meV per atom in nine of ten, but about one magnetic run in fifty ended in another state."}, "notes": ["A learned potential took the relaxation's first steps, and DFT finished it. No distortion of lower symmetry was looked for, except any that an order of spins or orbitals brings, so the crystal may be unstable against one.", "The hull is built from a list of measured and predicted phases of these elements, in the same method. Most of those were relaxed by a learned potential and then loosely by DFT, which in a few left the potential's cell as it was.", "The energies of the metals with a U, and of O₂, F₂ and Cl₂, each have a shift that is fitted to measured formation enthalpies.", "The states at the Fermi level are averaged over about 0.1 eV.", "A label such as Cu1 counts that element's sites, in the structure's order.", "Our list of phases has no other structure of this formula, so none was compared.", "The relaxed crystal is itself among the listed phases, one from the Materials Project.", "The calculation leaves out spin–orbit coupling, which is strong on Ru, and can change or remove the moments, and with them the order and any gap.", "r²SCAN+U can choose the wrong magnetic order, or give one to a crystal that really has none."], "caution": "Some of these results are doubtful; see the notes after them.", "values": {"formation_energy_eV_per_atom": -1.545, "energy_above_hull_meV_per_atom": 16, "band_gap_eV": 0.0, "states_at_fermi_level_per_eV_per_atom": 0.14, "unenhanced_sommerfeld_coefficient_mJ_per_K2_per_mol_of_atoms": 0.34, "density_g_per_cm3": 6.06, "volume_Å3_per_atom": 10.06, "magnetic_order": "ferrimagnetic", "kind_of_order_is_decided_in_this_method": true, "net_moment_μB_per_formula_unit": 5.0, "dimensions_of_bonding": 3, "is_polar": false, "nearest_neighbours_Å": {"Cu–O": 1.93, "Ru–O": 1.94, "Mn–O": 1.95, "Ca–O": 2.55}, "neighbours": {"Ca": "12 O at 2.55 to 2.62 Å [CaO₁₂ icosahedron]", "Cu1, Cu2 and Cu3": "8 O (4 at 1.93 to 1.95 and 4 at 2.77 to 2.84 Å) [CuO₄ square, angles 83 to 97°; 4 more O at 3.27 to 3.32 Å]", "Mn": "6 O (2 at 1.95, 2 at 1.96 and 2 at 2.03 Å) [MnO₆ octahedron]", "Ru": "6 O (2 at 1.94, 2 at 1.95 and 2 at 1.97 Å) [RuO₆ octahedron]", "O1": "2 Cu at 1.95 and 2.80 Å, 2 Mn at 1.95 Å and 1 Ca at 2.62 Å", "O2": "1 Cu at 1.95 Å, 2 Ru at 1.97 Å and 1 Ca at 2.55 Å", "O3 and O4": "2 Cu (1 at 1.93 to 1.95 and 1 at 2.77 to 2.79 Å), 1 Ru at 1.94 to 1.95 Å, 1 Mn at 1.96 to 2.03 Å and 1 Ca at 2.60 to 2.61 Å"}, "shortest_distances_of_other_pairs_Å": {"Ca–Ru": 3.19, "Cu–Mn": 3.19, "Cu–Ru": 3.19, "Ca–Mn": 3.21, "Ca–Cu": 3.67, "Cu–Cu": 3.67, "Mn–Ru": 3.67, "Mn–Mn": 3.68, "Ru–Ru": 3.68}, "lowest_mixture_of_other_formulas": [{"formula": "RuO2", "space_group": "P4_2/mnm", "share_of_atoms": 0.3, "formation_energy_eV_per_atom": -1.292, "structure_is_from": "the Materials Project"}, {"formula": "Ca2Mn3O8", "space_group": "C2/m", "share_of_atoms": 0.26, "formation_energy_eV_per_atom": -2.432, "structure_is_from": "the Materials Project"}, {"formula": "CuO", "space_group": "C2/c", "share_of_atoms": 0.24, "formation_energy_eV_per_atom": -0.813, "structure_is_from": "the Materials Project"}, {"formula": "CaCu3Mn4O12", "space_group": "Im-3", "share_of_atoms": 0.2, "formation_energy_eV_per_atom": -1.726, "structure_is_from": "the Materials Project"}], "energy_above_that_mixture_meV_per_atom": 16}, "structure": {"cell": {"a": 10.422, "b": 7.352, "c": 7.341, "beta": 134.32}, "sites": [["Ca", "2a", 0, 0, 0], ["Cu", "2b", 0, 0.5, 0], ["Cu", "2c", 0, 0, 0.5], ["Cu", "2d", 0, 0.5, 0.5], ["Mn", "4f", 0.25, 0.25, 0.5], ["Ru", "4e", 0.25, 0.25, 0], ["O", "4i", 0.1789, 0, 0.4844], ["O", "4i", 0.1714, 0, 0.8697], ["O", "8j", 0.0059, 0.3066, 0.829], ["O", "8j", 0.1958, 0.3236, 0.6966]], "relaxed_in": "r²SCAN+U (U = 3 eV on Cu and 1.7 eV on Mn)", "before_relaxation": {"source": "a calculated one from the Materials Project", "space_group": "C2/m", "cell": {"a": 10.615, "b": 7.411, "c": 7.522, "beta": 134.77}, "sites": [["Ca", "2a", 0, 0, 0], ["Cu", "2b", 0, 0.5, 0], ["Cu", "2c", 0, 0, 0.5], ["Cu", "2d", 0, 0.5, 0.5], ["Mn", "4f", 0.25, 0.25, 0.5], ["Ru", "4e", 0.25, 0.25, 0], ["O", "4i", 0.1714, 0, 0.4797], ["O", "4i", 0.171, 0, 0.8622], ["O", "8j", 0.0059, 0.3081, 0.8366], ["O", "8j", 0.1912, 0.3298, 0.6987]]}}, "notes_on_the_results": {"notes": ["Through its 12 O, Ca shares faces with 4 Mn and 4 Ru, edges with 6 Cu, and corners with 12 Cu. Through its 8 O, each Cu shares edges with 2 Ca, 4 Cu, 4 Mn and 4 Ru, and corners with 4 Ca. Through its 6 O, Mn shares faces with 2 Ca, edges with 6 Cu, and corners with 2 Mn (Mn–O–Mn 140°) and 4 Ru. Through its 6 O, Ru shares faces with 2 Ca, edges with 6 Cu, and corners with 4 Mn and 2 Ru (Ru–O–Ru 138°).", "The formation energy is relative to fcc Ca, Cu's fitted energy, Mn's fitted energy, hcp Ru and O₂'s fitted energy.", "Occupations of the d shells' natural orbitals, out of 1 for each spin, with U = 3 eV on Cu and 1.7 eV on Mn: Cu1, majority 1.00, 0.99 × 2, 0.98, 0.95 and minority 1.00 × 3, 0.98, 0.41; Cu2, majority 1.00, 0.99 × 2, 0.98, 0.96 and minority 1.00 × 3, 0.98, 0.39; Cu3, majority 1.00, 0.99 × 2, 0.98, 0.97 and minority 1.00 × 3, 0.98, 0.39; Mn, majority 0.99 × 3, 0.80, 0.55 and minority 0.24, 0.19, 0.10, 0.08, 0.07.", "The electrons with a U may settle in several states, and this is the lowest that a search found in this cell.", "The crystal comes out as a metal with its U, which suits insulators: a U favours moments, and an order of charges or orbitals that would open a gap can be missed."]}, "run_times": {"relaxation_and_ground_state": ["r²SCAN+U single point (20 atoms, 45 k-points, spin-polarised): 7.0 min on 4 vCPUs (Intel Xeon 6975P-C).", "r²SCAN+U single point (20 atoms, 100 k-points, spin-polarised, light settings): 30 s on 16 vCPUs (AMD EPYC).", "r²SCAN+U search for the lowest filling of the orbitals, 2 runs (20 atoms, 16 k-points, spin-polarised, light settings): 19 to 41 s each on 4 vCPUs.", "r²SCAN+U single point, 3 runs (20 atoms, spin-polarised): from 19 s (45 k-points) to 1.8 min (192 k-points) on 4 vCPUs (Intel Xeon), summing to 2.9 min.", "r²SCAN+U relaxation (20 atoms, 100 k-points, spin-polarised, 9 steps): 31 s on 16 vCPUs (AMD EPYC).", "r²SCAN+U single point, 47 runs (spin-polarised): from 7 s (20 atoms, 100 k-points, light settings) to 55 s (40 atoms, 50 k-points, light settings) on 16 vCPUs, summing to 22 min.", "r²SCAN+U single point, 2 runs (20 atoms, 3×3×3 k-mesh, spin-polarised, light settings): 12 to 28 s each on 4 vCPUs (AMD EPYC).", "r²SCAN+U relaxation (20 atoms, 192 k-points, spin-polarised, 11 steps): 62 s on 16 vCPUs (AMD EPYC).", "r²SCAN+U single point with band energies, 2 runs (20 atoms, 500 k-points, spin-polarised): 41 s (bands at 10 k-points) and 75 s (bands at 326 k-points) on 16 vCPUs (AMD EPYC).", "Together these used 7.8 vCPU-hours."]}}